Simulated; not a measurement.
{"capacitor": "A film of wurtzite Al₀.₇₅Sc₀.₂₅N (0001), 8 cation planes thick, at the polar bulk's lattice, between Zr(0001) electrodes", "model": "It's a periodic stack at 0 K, which starts as one domain with abrupt, coherent interfaces, though the search may move their outermost anions. One slab of the electrode joins the film's top to the next image's bottom, which shorts the capacitor. The cell's area is 35.9 Å², each plane has 4 of the film's cations, and the electrodes are strained onto it. The alloy is one ordered arrangement, with the same composition in every layer, and its rarer cations in zigzag chains of neighbours across the film, so its gap can differ from a random alloy's. Unless a change is named, the film starts stoichiometric, in whole bilayers. Polarisation is counted from the flat, layered form's, so it points to the metal-polar face.", "method": "Plane-wave PAW DFT in VASP 6.6.1 at 520 eV, with 4 irreducible k-points, Gaussian smearing of 0.15 eV and no spin. For each face the learned potential PET-MAD proposed structures, from a basin-hopping search of the registry and the outermost atoms' places, at one orientation of the electrode. Where it found several low ones, they were ranked by three DFT steps each, in a film of 6 cation planes whose middle was held as in the bulk. The whole stack's atoms and its third cell vector were then relaxed in r²SCAN+rVV10, with PET-MAD proposing the steps. Every other method is a single point on that structure. A barrier is the distance from the Fermi level to the film's band edge, extrapolated to its outermost cations along the straight line of the electrostatic potential at its middle's atoms, whose slope is the field. In a polar (001) fluorite that line is fitted with a tail from each face, which falls to 31% a plane, so its field is the one that the middle would have without the faces' distortions. r²SCAN+rVV10's edges are those of a crystal that repeats the film's middle, on a Γ-centred mesh and without spin–orbit coupling. Each other method's edges are those, moved by its difference from r²SCAN+rVV10 in the bulk. r²SCAN+rVV10, PBEsol, LDA and RPBE, whose gaps are too small, are each self-consistent in the whole stack, as is TASK, whose gap is wider. The values with HSE06's edges keep r²SCAN+rVV10's potential and Fermi level in the stack. The polarisation is the Berry phase of the crystal that repeats the middle, and the displacement field adds the electrons' response to the film's field, by PBEsol's optical permittivity. A layer's offset is null where it lacks a fifth or more of the bulk's anions. A contact is a pair within 1.2 times the sum of its covalent radii, and isn't a bond where anions lie between two metals.", "known_errors": "These ideal interfaces miss our marks against measured ones, which are rough, oxidised and full of defects. Our 52 barriers with HSE06's edges are a mean of 0.6 eV (28%) off, counting three that we couldn't calculate as wholly wrong, and their changes between electrodes 0.47 eV (94%), with 71% of signs right. In GaN the Fermi level always came out too near the valence band, by up to 1.2 eV. In our own tests, HSE06 in the whole stack differed from its edges alone by a mean of 0.15 eV, and by up to 0.7 (25%). An electrode twice as thick moved two stacks' barriers by up to 0.07 eV (3%), and Quantum ESPRESSO matched VASP's PBEsol barriers to a mean of 0.01 eV (under 1%). The barriers' changes on switching also miss our mark. Eight are a mean of 0.7 eV (130%) from measured ones, which is worse than guessing no change. SrRuO₃'s screening length on BaTiO₃ is 2.1 and 3.4 times two measured ones. An electrode twice as thick moved two stacks' changes by 0.05 eV (14 and 10%). Faces of nearly the same energy can have very different barriers, and the search can miss a lower one. Between HfO₂, Hf₀.₅Zr₀.₅O₂ and ZrO₂ on one electrode, beyond the usual shift between those films, 30% of the barriers differed by over 0.25 eV (14% of their mean), and the worst by 2.5 eV, which can reverse the change on switching. So such a difference may come from the face that was found, and not from the film or electrode.", "numerical_checks": "The relaxation took 6 DFT points, and left a largest force of 0.019 eV/Å. A single point with spin ended with no moment over 0.05 µB. A finer k-mesh moves PBEsol's barriers by up to 0.012 eV (0.3% of its gap), and the voltage across the film from 0.826 to 0.824 V (by 0%).", "doubts": ["Some of these results are doubtful; see the notes after them."], "the_film's_bulk": {"lattice": "stress-free", "atoms_in_its_cell": 16, "that_cell's_r²SCAN+rVV10_edges_A": [6.427, 6.459, 4.997], "angles_deg": [90.0, 90.0, 120.2], "gaps_eV": {"r²SCAN+rVV10": 4.12, "PBEsol": 3.58, "LDA": 3.53, "RPBE": 3.74, "TASK": 4.78, "HSE06": 5.05}, "the_polar_phase's_r²SCAN+rVV10_polarisation_across_the_film_uC_per_cm2": 117.3, "its_PBEsol_optical_permittivity": 5.38}, "the_electrodes": {"crystal": "hcp Zr", "face": "Zr(0001)", "r²SCAN+rVV10_bulk_a_b_c_A": [3.236, 3.236, 5.14], "principal_strains_to_fit_the_film_percent": [-0.2, -0.9], "atomic_planes": 4, "atoms_in_its_first_plane": {"Zr": 4}}, "on_switching": {"about": "The downward state is the upward one inverted. Each polarity has its own lowest interfaces, so these include any change in their bonding or registry, which a real electrode may not follow. The effective screening length is ε₀ times the barrier's change over the displacement field's, and is negative where that bonding outweighs the imperfect screening.", "either_electrode": {"electron_barrier_with_the_polarisation_pointing_away_less_towards_it_eV": {"r²SCAN+rVV10": -0.95, "PBEsol": -0.83, "LDA": -0.8, "RPBE": -0.84, "TASK": -1.06, "the_methods_agree_in_sign": "yes", "PBEsol_on_a_finer_k-mesh": -0.82}, "r²SCAN+rVV10_effective_screening_length_A": -0.034}}, "polarised_upwards": {"outcome": "It stays polar, with 103% of the bulk's polarisation across its middle.", "between_the_outermost_cation_planes_A": 17.59, "barriers_at_the_bottom_and_top_eV": {"HSE06's edges on r²SCAN+rVV10's line-up": {"for_electrons": [1.16, 2.11], "for_holes": [3.97, 3.03]}, "r²SCAN+rVV10": {"for_electrons": [0.83, 1.78], "for_holes": [3.38, 2.43]}, "PBEsol": {"for_electrons": [0.64, 1.47], "for_holes": [3.03, 2.2]}, "LDA": {"for_electrons": [0.6, 1.4], "for_holes": [3.03, 2.22]}, "RPBE": {"for_electrons": [0.74, 1.58], "for_holes": [3.08, 2.24]}, "TASK": {"for_electrons": [1.05, 2.11], "for_holes": [3.82, 2.76]}, "PBEsol_on_a_finer_k-mesh": {"for_electrons": [0.65, 1.48], "for_holes": [3.02, 2.19]}}, "upward_field_in_the_film_MV_per_cm": {"r²SCAN+rVV10": 5.4, "PBEsol": 4.7, "LDA": 4.6, "RPBE": 4.8, "TASK": 6.0}, "r²SCAN+rVV10_in_the_middle": {"upward_polarisation_of_its_structure_at_no_field_uC_per_cm2": 120.9, "upward_displacement_field_uC_per_cm2": 123.4, "strain_across_the_film_percent": 0.4}, "r²SCAN+rVV10_cation_planes_from_the_bottom": {"height_A": [0.0, 2.53, 5.03, 7.54, 10.05, 12.56, 15.08, 17.59], "cations'_offset_above_their_layer's_anions_A": [2.14, 0.57, 0.57, 0.57, 0.57, 0.57, 0.57, 0.57], "that_offset_in_the_bulk_A": [0.55, 0.55, 0.55, 0.55, 0.55, 0.55, 0.55, 0.55], "states_at_the_Fermi_level_per_eV_and_cation": [0.082, 0.0056, 0.0008, 0.00011, 0.00024, 0.0012, 0.008, 0.048], "cations'_mean_Bader_charge_e": [1.18, 2.26, 2.26, 2.27, 2.26, 2.27, 2.26, 1.53]}, "r²SCAN+rVV10_interfaces": {"bottom": {"outermost_cations_to_the_electrode's_first_plane_A": 2.27, "that_plane's_buckling_A": 0.08, "outermost_non-metals'_heights_beyond_those_cations_A": {"N": [0.66, 0.73, 3.58, 3.58]}, "contacts_from_the_film_to_the_electrode": [{"pair": "N–Zr", "per_nm2": 50.2, "shortest_and_mean_A": [2.22, 2.32]}, {"pair": "Al–Zr", "per_nm2": 25.1, "shortest_and_mean_A": [2.83, 2.91]}, {"pair": "Sc–Zr", "per_nm2": 8.4, "shortest_and_mean_A": [2.97, 3.01]}], "this_face_has_reacted": "The electrode took 2 of the film's N in each cell, against 4 of its cations in a plane.", "Bader_charge_of_the_electrode's_nearer_half_e_per_nm2": 16.81, "outermost_non-metals'_mean_Bader_charges_e": {"N": -2.1}, "search": "Of 192 structures relaxed on PET-MAD, no other was distinct and low enough to try in DFT."}, "top": {"outermost_cations_to_the_electrode's_first_plane_A": 2.45, "that_plane's_buckling_A": 0.3, "outermost_non-metals'_heights_beyond_those_cations_A": {"N": [-0.67, -0.67, -0.59, -0.34]}, "contacts_from_the_film_to_the_electrode": [{"pair": "N–Zr", "per_nm2": 2.8, "shortest_and_mean_A": [2.63, 2.63]}, {"pair": "Al–Zr", "per_nm2": 25.1, "shortest_and_mean_A": [2.93, 3.03]}, {"pair": "Sc–Zr", "per_nm2": 8.4, "shortest_and_mean_A": [3.11, 3.21]}], "Bader_charge_of_the_electrode's_nearer_half_e_per_nm2": 2.12, "outermost_non-metals'_mean_Bader_charges_e": {"N": -2.29}, "search": "PET-MAD relaxed 192 structures, and DFT tried 2. In J/m² over the chosen one they had 0.00, 0.11 in r²SCAN+rVV10, roughly, and 0.00, 0.24 on PET-MAD."}}, "r²SCAN+rVV10_structure": {"formula": "Sc8N32Al24Zr16", "cell_A": [[6.427, 0.0, 0.0], [-3.246, 5.584, 0.0], [-1.571, -0.899, 30.129]], "atoms_x_y_z_A": "Zr 1.65 0.92 -4.96; Zr 3.21 3.64 -4.92; Zr -0.08 3.74 -4.85; Zr 4.82 0.91 -4.78; N 4.80 2.78 -3.58; N -0.05 5.57 -3.58; Zr -1.70 4.66 -2.32; Zr 1.53 4.54 -2.27; Zr 0.05 1.94 -2.24; Zr 3.28 1.79 -2.24; N 3.27 3.63 -0.73; N 1.70 0.91 -0.66; Al -0.01 5.43 -0.04; Al 1.62 2.80 -0.04; Al -1.51 2.85 0.01; Sc 6.27 0.04 0.06; N 1.63 2.92 1.86; N 0.10 5.52 1.87; N -1.60 2.83 1.94; N 3.12 5.56 2.17; Al 0.03 3.73 2.50; Sc 1.68 0.97 2.53; Al 3.21 3.71 2.54; Al 4.80 0.97 2.55; N 4.69 1.01 4.41; N 3.20 3.58 4.41; N -0.01 3.72 4.42; N 1.69 0.98 4.63; Sc 3.12 5.56 4.99; Al 4.80 2.79 5.03; Al 0.00 5.57 5.06; Al 1.60 2.82 5.06; N 0.10 5.51 6.92; N 1.60 2.94 6.93; N -1.60 2.80 6.94; N 3.11 5.54 7.11; Sc 1.66 0.97 7.51; Al 0.00 3.74 7.55; Al 4.80 0.95 7.55; Al 3.20 3.71 7.56; N 4.70 1.01 9.43; N 3.20 3.59 9.43; N -0.02 3.72 9.46; N 1.69 0.98 9.61; Sc 3.14 5.56 10.02; Al 4.80 2.79 10.04; Al -0.01 5.58 10.07; Al 1.60 2.82 10.07; N 0.09 5.53 11.94; N 1.60 2.93 11.94; N -1.61 2.80 11.95; N 3.11 5.54 12.11; Al 0.00 3.74 12.54; Sc 1.65 0.96 12.56; Al 4.81 0.95 12.57; Al 3.21 3.71 12.57; N 4.71 1.01 14.44; N 3.21 3.60 14.44; N -0.02 3.72 14.45; N 1.67 0.97 14.68; Al 0.01 5.57 15.06; Al 1.60 2.83 15.06; Al -1.62 2.79 15.07; Sc 3.11 5.55 15.12; N 0.14 5.53 16.91; N 1.62 2.97 16.92; N -1.58 2.82 17.00; N 3.13 5.56 17.24; Sc 1.72 1.00 17.47; Al 0.05 3.77 17.61; Al 3.21 3.70 17.63; Al 4.80 0.96 17.64; Zr -3.24 5.58 19.87; Zr -1.61 2.81 19.96; Zr 1.62 2.83 20.14; Zr 3.27 0.01 20.17; Zr 3.26 3.74 22.57; Zr 4.90 0.96 22.60; Zr 1.66 0.92 22.63; Zr 0.01 3.72 22.66"}}, "notes_on_the_results": {"doubts": ["In this stack, the bottom face reacted in the search and isn't abrupt, as the electrode took 2 of the film's N in each cell, against 4 of its cations in a plane."]}, "run_times": ["r²SCAN+rVV10 relaxation of the film's bulk crystal in VASP (16 atoms): 2,029 s on 32 vCPUs (AMD EPYC).", "r²SCAN+rVV10, PBEsol, LDA, RPBE, TASK band edges of the film's bulk crystal in VASP (16 atoms): 119 s on 32 vCPUs (AMD EPYC).", "HSE06 band edges of the film's bulk crystal in VASP (16 atoms): 1,373 s on 32 vCPUs (AMD EPYC).", "r²SCAN+rVV10 Berry phases and PBEsol optical permittivity of the film's bulk crystal in VASP (16 atoms): 1,141 s on 32 vCPUs (AMD EPYC).", "r²SCAN+rVV10 relaxation of an electrode's bulk crystal in VASP (2 atoms): 716 s on 16 vCPUs (AMD EPYC).", "search for an interface's structure with the learned potential PET-MAD, 2 runs (48 atoms): 180 to 188 s each on 32 vCPUs (Intel Xeon).", "first relaxation of a capacitor with the learned potential PET-MAD, 3 runs (64 to 80 atoms): 17 to 20 s each on 8 vCPUs (AMD EPYC).", "r²SCAN+rVV10 relaxation of a capacitor in VASP, with steps from PET-MAD, 3 runs (64 to 80 atoms): 846 to 1,241 s each on 32 vCPUs (AMD EPYC).", "r²SCAN+rVV10 single point of a capacitor in VASP, with Bader charges by critic2 (80 atoms): 1,039 s on 32 vCPUs (AMD EPYC).", "PBEsol, LDA, RPBE single points of a capacitor in VASP (80 atoms): 293 s on 32 vCPUs (AMD EPYC).", "PBEsol single point of a capacitor in VASP (80 atoms): 359 s on 32 vCPUs (AMD EPYC).", "r²SCAN+rVV10 single point of a capacitor with spin in VASP (80 atoms): 700 s on 32 vCPUs (AMD EPYC).", "TASK single point of a capacitor in VASP (80 atoms): 348 s on 32 vCPUs (Intel Xeon).", "r²SCAN+rVV10 band edges and Berry phase of a crystal that repeats the film's middle in VASP (16 atoms): 93 s on 32 vCPUs (AMD EPYC)."]}